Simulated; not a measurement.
{"formula": "AgGeTeO6", "space_group": "C2/c", "property": "magnetic ground state among collinear orders", "method": {"name": "r²SCAN", "program": "dft", "known_error": "On insulators without a U in our tests, it told rightly whether a magnet has a net moment or is an antiferromagnet in 124 of 135, missed measured ordered moments by 0.4 μB on average, and gave an order to 9 of 22 that really have none. Its competing phases and elements may have used one too. Put on one zero, their energies agreed within 0.13 meV per atom in nine of ten, but about one magnetic run in fifty ended in another state."}, "notes": ["The moments are spins alone, and a site's is that within a sphere whose radius is about 0.4 of its atom's shortest bond.", "A label such as O3 counts that element's sites, in the structure's order.", "The values with spin–orbit coupling rest on a further run, with no atom moved and the spins started along c. All the others leave it out."], "caution": "Some of these results are doubtful; see the notes after them.", "structure": {"cell": {"a": 5.027, "b": 8.854, "c": 9.692, "beta": 93.04}, "sites": [["Ag", "4a", 0, 0, 0], ["Ge", "4e", 0, 0.3635, 0.25], ["Te", "4e", 0, 0.6972, 0.25], ["O", "8f", 0.1408, 0.4734, 0.8577], ["O", "8f", 0.1939, 0.2201, 0.3556], ["O", "8f", 0.1968, 0.154, 0.8622]], "relaxed_in": "r²SCAN", "starting_structure": "a calculated one from the Alexandria database"}, "values": {"magnetic_order": "antiferromagnetic", "kind_of_order_is_decided_in_this_method": false, "net_moment_μB_per_formula_unit": 0.0, "site_moments_μB": {"Ag": [0.48, -0.48], "O3": [0.1, -0.1], "O1": [0.06, -0.06]}, "with_spin_orbit": {"sizes_of_spin_moments_μB": {"Ag": 0.48}}, "without_it_on_the_same_k_points": {"sizes_of_spin_moments_μB": {"Ag": 0.48}}, "list_of_orders_from_another_structure_or_filling": [{"order": "parallel spins", "energy_meV_per_magnetic_atom": 0}, {"order": "spins opposed in half of the Ag–Ag pairs at 4.80 Å and 2/3 at 5.07 Å", "energy_meV_per_magnetic_atom": 5.5}, {"order": "the ground state's order (spins opposed in all of the Ag–Ag pairs at 4.80 Å and 2/3 at 5.07 Å)", "energy_meV_per_magnetic_atom": 10.9}, {"order": "spins opposed in half of the Ag–Ag pairs at 4.80 Å and none at 5.07 Å", "energy_meV_per_magnetic_atom": 22}]}, "ground_state": {"method": "r²SCAN", "program": "dft", "energy_above_hull_meV_per_atom": 7}, "notes_on_the_results": {"notes": ["By their coarse meshes of k-points, the list's energies can be several meV off.", "The runs in the list of orders had another structure, spin state or filling of the orbitals than the ground state, so their energies don't measure the coupling of its spins.", "The crystal's relaxation began in space group P-31c with 18 atoms in the primitive cell, and didn't keep that symmetry.", "The magnetic order is undecided, since the states that were compared may fill their orbitals differently. The values are for the one that ends lowest. Spins are opposed in all of the Ag–Ag pairs at 4.85 Å and in none at 5.03 Å. The spins form alternating (011) layers, 3.3 Å apart.", "This is the lowest state found from nine collinear starts. The list's distances and energies, per Ag, are from rougher runs with fewer k-points, on the structure to which parallel spins first relaxed. With the two compared states relaxed and with the full k-points, this state lies 25 meV per Ag below parallel spins. The list leaves out further states, from +15.2 up.", "This order ends lower than in the list, after a relaxation that strains the crystal by up to 2.9% and shifts atoms by up to 0.30 Å.", "This order drops a symmetry axis through the Ag ions, whose partly filled d level can then take a filling of its orbitals that parallel spins may have missed. So its difference from parallel spins may not be a coupling of the spins, and the order is in doubt.", "Parallel spins gain 121 meV per Ag by a distortion that changes the crystal's symmetry, to which an opposed order led, and the comparison allows for that.", "Without a U, the gap in r²SCAN of a compound with moments on an open d shell can be several times too narrow."]}}